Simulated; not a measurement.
{"material": "amorphous SiO₂/largely crystalline HfO₂ with an oxide layer of 75% Th and 25% B", "family": "dipole layers between amorphous silica and largely crystalline hafnia", "design": {"dopant": "B", "codopant": "Th", "share": 75}, "added_cations_1e14_per_cm2": {"B": 1.81, "Th": 5.44}, "method": "Learned potentials made this structure. NEP89 quenched the two films, and PET-MAD relaxed them, and then, with every mass set to 25 u, melted the middle of the stack at 5000 K, held it at 3200 K for 4.5 ps, cooled it to 1400 K in 9 ps and then to 100 K, and relaxed it. r²SCAN at 500 eV (PAW, Γ point, dipole correction) then relaxed it for up to 12 steps, towards 0.12 eV/Å. Atoms tagged 0 stayed where the potentials put them, and those tagged 2 moved as one body. The undoped stacks' and crystalline oxides' values were calculated beforehand in the DFT code, with the same PAW files. A threshold shift is the vacuum step of a blank, which is the same stack with a layer of HfO₂, less this stack's.", "check_against_measurements": "This method missed its check: for six elements, differences between mean shifts were 0.32 V off, where 0.25 was allowed and predicting no change gives 0.44. That supports a large change's direction, and not its size. The other quantities are unchecked. No measured shift was compared for B. No measured shift was compared for Th.", "limits": "There is no silicon channel, gate metal or fixed charge, and the layer was put at the interface by hand. The potentials have no explicit long-range electrostatics. PET-MAD's energies favour large dipoles more than r²SCAN's do, so it probably exaggerates differences between layers. The slab's free faces can set its gap. The melt's height is fixed by an assumed volume for each oxide, which the added thickness mostly repeats.", "note": "This is one small glass. Its step scatters from glass to glass by 0.6 to 1.2 V, depending on the layer, so only the mean of many is a prediction. A state's shares are as the DFT code divides it among the atoms, and another division would give other shares.", "zero_of_the_shifts": "The blank only adds HfO₂ to HfO₂, which should shift nothing, yet its vacuum step lies 0.26 ± 0.05 V from that of the stack with no layer, for an unknown cause. So the zero of these shifts is unsure by about that much, and those from the blank were mostly more negative than the measured ones.", "threshold_shift_of_all_cells_V": {"mean": -0.376, "standard_error": 0.064, "cells": 128, "mean_from_the_stack_with_no_layer": -0.111}, "r2SCAN": {"vacuum_step_hafnia_less_silica_eV": 0.286, "slab_gap_eV": 3.473, "highest_filled_state_shares": {"O": 0.94, "Si": 0.02, "Hf": 0.02, "Th": 0.02, "B": 0.0}, "lowest_empty_state_shares": {"O": 0.6, "Si": 0.12, "Hf": 0.01, "Th": 0.27, "B": 0.0}, "threshold_shift_V": -1.515, "largest_force_left_eV_per_angstrom": 0.837, "dopants": {"B": {"effective_coordination_number": 2.89, "oxygen_bond_angstrom": 1.364, "share_of_its_oxygens_on_Si": 0.17, "share_of_its_oxygens_on_Hf": 0.33}, "Th": {"effective_coordination_number": 5.76, "oxygen_bond_angstrom": 2.323, "share_of_its_oxygens_on_Si": 0.19, "share_of_its_oxygens_on_Hf": 0.78}}, "Si_O_Si_bridges": 44, "oxygens_on_one_Si": 8, "O_O_bonds": 0}, "structure_from_the_learned_potentials": {"cell_angstrom": [10.5, 10.5, 29.0], "elements": "O Si O O Si Si O O O O O Si O Si O Si O O Si O O O O Si Si O Si O Si O Si O O O Si Si O O Si O O O Si O Si O Si Si Si O O O Si Si O O O Si O O O O O O O Si O O O O O O O O O Hf Hf O O O O O O O O Hf O O O O O O O Hf O O O O O O Hf Hf O O O O Hf O Hf Hf O O O Hf Hf O O O O Hf O O O Hf O Hf O O O Hf Hf Hf O Hf O Hf O Hf Hf Hf Hf O O Hf Th Th O O Th O O O Th O Th O B Th O O O O O B O O O", "tags": "10000011001001100010110110111100101010111001000100110000111000100000101021221112222212211222121221111221111112211112122111212222222222111122111111111111111111111111111", "positions_angstrom": [[8.808, 9.315, 9.521], [5.124, 1.172, 6.117], [5.323, 3.706, 8.455], [8.865, 1.651, 5.82], [7.66, 2.62, 6.339], [10.136, 1.412, 6.79], [5.367, 8.331, 12.007], [3.343, 0.545, 10.351], [8.237, 4.099, 6.086], [4.528, 6.225, 8.461], [10.17, 8.908, 11.837], [8.641, 9.618, 7.947], [7.549, 8.554, 5.095], [2.063, 1.22, 11.111], [0.898, 1.344, 9.972], [0.167, 6.698, 8.481], [8.772, 8.165, 7.245], [3.753, 8.69, 8.922], [2.809, 9.918, 9.276], [9.89, 0.076, 7.668], [8.908, 1.885, 10.221], [6.446, 2.501, 14.922], [0.75, 8.021, 7.685], [9.267, 8.243, 10.652], [1.26, 9.182, 11.721], [2.434, 0.303, 7.981], [6.588, 8.732, 11.059], [7.908, 7.809, 11.405], [1.949, 4.096, 10.835], [3.168, 4.355, 9.786], [5.025, 7.752, 8.506], [9.002, 6.321, 5.276], [6.276, 1.972, 10.212], [10.246, 2.674, 7.819], [7.839, 2.41, 14.106], [6.013, 2.256, 8.652], [8.633, 1.302, 15.006], [3.163, 4.462, 7.058], [10.294, 2.45, 9.507], [9.471, 6.035, 15.856], [7.109, 10.303, 11.204], [3.552, 1.296, 5.737], [1.809, 5.321, 6.755], [2.31, 2.049, 14.314], [9.44, 5.14, 6.305], [1.423, 5.681, 8.308], [2.34, 0.419, 6.371], [9.66, 4.505, 15.479], [8.935, 7.883, 5.636], [7.305, 10.165, 7.222], [1.65, 9.14, 10.15], [8.518, 3.892, 14.384], [4.047, 4.688, 8.45], [1.264, 8.144, 6.136], [5.156, 1.198, 7.755], [0.493, 4.634, 6.035], [6.181, 8.193, 9.553], [7.55, 1.38, 11.044], [7.71, 2.012, 12.536], [9.471, 5.82, 7.782], [0.996, 1.225, 5.965], [10.416, 8.448, 5.232], [9.386, 3.596, 16.872], [2.024, 6.709, 5.889], [6.22, 2.295, 5.627], [6.49, 9.203, 6.174], [7.465, 2.416, 7.943], [5.609, 8.139, 7.03], [10.156, 7.072, 9.962], [2.268, 9.375, 5.848], [0.464, 3.817, 10.159], [5.518, 10.246, 5.44], [4.32, 5.06, 23.855], [3.121, 1.545, 19.906], [6.805, 10.309, 22.087], [8.28, 3.309, 23.474], [4.801, 6.842, 19.511], [0.732, 4.803, 20.391], [2.071, 8.044, 12.584], [1.555, 3.306, 22.088], [4.322, 8.558, 23.851], [6.802, 3.31, 22.091], [9.527, 3.318, 21.887], [4.323, 1.559, 23.852], [6.396, 3.184, 17.611], [5.69, 5.06, 22.382], [4.28, 10.311, 21.894], [1.096, 0.217, 15.322], [5.696, 5.133, 20.238], [1.555, 6.806, 22.09], [1.88, 1.554, 23.902], [9.575, 1.561, 23.84], [4.395, 10.083, 18.764], [0.441, 5.056, 22.373], [8.427, 9.423, 19.352], [7.134, 8.56, 23.902], [1.879, 5.054, 23.903], [5.44, 6.653, 14.514], [1.922, 6.833, 17.625], [3.085, 8.035, 19.66], [8.058, 1.88, 17.079], [0.444, 8.555, 22.371], [4.276, 6.811, 21.896], [6.294, 7.975, 18.22], [0.617, 8.682, 20.24], [6.036, 1.521, 20.088], [2.473, 3.415, 20.037], [4.212, 8.813, 15.953], [1.33, 6.783, 19.665], [0.445, 1.555, 22.37], [7.135, 1.558, 23.901], [0.375, 1.648, 20.203], [6.944, 5.952, 16.538], [6.546, 9.957, 19.359], [9.917, 3.894, 19.013], [1.88, 8.557, 23.902], [1.434, 3.656, 18.281], [6.804, 6.809, 22.092], [1.557, 10.307, 22.085], [2.379, 3.968, 13.993], [0.61, 4.246, 14.814], [10.276, 8.631, 17.189], [9.573, 5.061, 23.847], [6.752, 3.496, 19.584], [9.575, 8.558, 23.843], [8.281, 6.807, 23.475], [4.275, 3.314, 21.896], [9.527, 6.81, 21.886], [7.133, 5.059, 23.905], [3.025, 3.305, 23.48], [8.281, 10.308, 23.472], [5.692, 1.558, 22.38], [9.53, 10.31, 21.886], [3.027, 10.305, 23.478], [10.303, 5.991, 18.588], [2.851, 5.05, 17.527], [8.484, 2.355, 19.05], [10.182, 10.454, 19.274], [3.027, 6.805, 23.48], [5.693, 8.56, 22.38], [2.875, 10.027, 20.094], [3.979, 3.585, 18.599], [3.002, 5.519, 19.686], [5.847, 7.766, 16.236], [2.214, 8.944, 16.736], [5.661, 4.549, 15.51], [3.374, 4.146, 15.821], [2.514, 6.52, 14.304], [9.556, 9.656, 15.397], [9.547, 0.588, 17.41], [2.047, 5.116, 12.07], [0.852, 8.222, 14.661], [8.604, 7.021, 17.745], [1.58, 0.179, 12.263], [4.171, 6.573, 12.721], [6.637, 0.492, 17.549], [2.148, 1.097, 15.259], [4.487, 1.566, 17.812], [4.554, 6.184, 17.486], [8.176, 4.88, 19.269], [7.679, 8.572, 15.882], [1.626, 10.266, 18.518], [2.34, 2.704, 11.674], [1.712, 7.55, 13.908], [5.632, 8.505, 20.403], [3.105, 0.883, 16.224], [4.357, 4.497, 13.422]]}, "structure_after_r2SCAN": {"cell_angstrom": [10.5, 10.5, 29.0], "elements": "O Si O O Si Si O O O O O Si O Si O Si O O Si O O O O Si Si O Si O Si O Si O O O Si Si O O Si O O O Si O Si O Si Si Si O O O Si Si O O O Si O O O O O O O Si O O O O O O O O O Hf Hf O O O O O O O O Hf O O O O O O O Hf O O O O O O Hf Hf O O O O Hf O Hf Hf O O O Hf Hf O O O O Hf O O O Hf O Hf O O O Hf Hf Hf O Hf O Hf O Hf Hf Hf Hf O O Hf Th Th O O Th O O O Th O Th O B Th O O O O O B O O O", "tags": "10000011001001100010110110111100101010111001000100110000111000100000101021221112222212211222121221111221111112211112122111212222222222111122111111111111111111111111111", "positions_angstrom": [[8.798, 9.321, 9.513], [5.124, 1.172, 6.117], [5.323, 3.706, 8.455], [8.865, 1.651, 5.82], [7.66, 2.62, 6.339], [10.136, 1.412, 6.79], [5.283, 8.422, 11.918], [3.358, 0.534, 10.328], [8.237, 4.099, 6.086], [4.528, 6.225, 8.461], [10.145, 8.958, 11.805], [8.641, 9.618, 7.947], [7.549, 8.554, 5.095], [2.082, 1.228, 11.078], [0.898, 1.315, 9.949], [0.167, 6.698, 8.481], [8.772, 8.165, 7.245], [3.753, 8.69, 8.922], [2.803, 9.911, 9.279], [9.89, 0.076, 7.668], [8.903, 1.836, 10.141], [6.765, 2.945, 14.808], [0.75, 8.021, 7.685], [9.243, 8.253, 10.652], [1.24, 9.209, 11.718], [2.434, 0.303, 7.981], [6.56, 8.757, 11.04], [7.879, 7.828, 11.399], [1.911, 4.089, 10.802], [3.156, 4.422, 9.786], [5.025, 7.752, 8.506], [9.002, 6.321, 5.276], [6.254, 1.959, 10.194], [10.246, 2.674, 7.819], [8.086, 2.575, 13.919], [6.013, 2.256, 8.652], [8.548, 1.276, 14.744], [3.163, 4.462, 7.058], [10.295, 2.418, 9.493], [9.007, 6.168, 15.611], [7.13, 10.319, 11.186], [3.552, 1.296, 5.737], [1.809, 5.321, 6.755], [1.662, 2.262, 14.162], [9.44, 5.14, 6.305], [1.423, 5.681, 8.308], [2.34, 0.419, 6.371], [9.599, 4.7, 15.446], [8.935, 7.883, 5.636], [7.305, 10.165, 7.222], [1.644, 9.131, 10.144], [9.128, 3.842, 14.004], [4.047, 4.688, 8.45], [1.264, 8.144, 6.136], [5.156, 1.198, 7.755], [0.493, 4.634, 6.035], [6.205, 8.182, 9.522], [7.556, 1.394, 10.998], [7.718, 2.165, 12.384], [9.471, 5.82, 7.782], [0.996, 1.225, 5.965], [10.416, 8.448, 5.232], [9.083, 3.71, 16.687], [2.024, 6.709, 5.889], [6.22, 2.295, 5.627], [6.49, 9.203, 6.174], [7.465, 2.416, 7.943], [5.609, 8.139, 7.03], [10.133, 7.081, 9.952], [2.268, 9.375, 5.848], [0.442, 3.792, 10.116], [5.518, 10.246, 5.44], [3.862, 5.209, 23.552], [2.698, 1.711, 19.65], [6.346, 10.458, 21.784], [7.821, 3.458, 23.171], [4.347, 6.994, 19.182], [0.357, 4.951, 20.109], [2.016, 8.043, 12.555], [1.096, 3.455, 21.785], [3.864, 8.707, 23.548], [6.344, 3.459, 21.788], [9.069, 3.466, 21.584], [3.864, 1.708, 23.548], [5.996, 3.342, 17.338], [5.232, 5.209, 22.078], [3.822, 10.46, 21.591], [0.79, 0.231, 15.146], [5.305, 5.331, 19.93], [1.097, 6.955, 21.787], [1.422, 1.703, 23.598], [9.116, 1.71, 23.537], [3.92, 10.249, 18.383], [-0.017, 5.205, 22.07], [7.936, 9.508, 19.053], [6.676, 8.709, 23.599], [1.421, 5.202, 23.6], [5.321, 6.731, 14.26], [1.523, 6.934, 17.305], [2.622, 8.238, 19.215], [7.673, 1.99, 16.787], [-0.014, 8.704, 22.068], [3.818, 6.96, 21.593], [5.795, 8.188, 17.937], [0.117, 8.76, 19.947], [5.577, 1.665, 19.8], [2.139, 3.617, 19.818], [3.85, 8.882, 15.484], [0.9, 6.915, 19.324], [-0.013, 1.704, 22.067], [6.677, 1.707, 23.598], [-0.136, 1.803, 19.897], [6.578, 6.178, 16.498], [6.072, 10.117, 19.032], [9.554, 3.901, 18.807], [1.422, 8.706, 23.599], [1.101, 3.727, 18.063], [6.346, 6.958, 21.789], [1.099, 10.455, 21.782], [2.184, 4.128, 13.986], [0.768, 4.703, 15.361], [9.917, 8.725, 17.115], [9.115, 5.21, 23.544], [6.347, 3.644, 19.33], [9.117, 8.706, 23.539], [7.822, 6.956, 23.172], [3.817, 3.463, 21.593], [9.069, 6.959, 21.583], [6.675, 5.208, 23.602], [2.567, 3.454, 23.177], [7.823, 10.456, 23.169], [5.234, 1.707, 22.077], [9.072, 10.458, 21.583], [2.569, 10.454, 23.175], [9.934, 6.024, 18.25], [2.385, 5.127, 17.198], [8.025, 2.444, 18.763], [9.725, 10.535, 18.988], [2.568, 6.954, 23.177], [5.235, 8.708, 22.076], [2.481, 10.234, 19.833], [3.646, 3.778, 18.432], [2.587, 5.712, 19.367], [5.503, 7.949, 15.962], [2.023, 9.059, 16.652], [5.446, 4.715, 15.446], [3.265, 3.987, 15.733], [2.449, 6.478, 14.199], [9.309, 9.648, 15.233], [9.112, 0.651, 17.149], [1.852, 5.126, 12.006], [0.767, 8.176, 14.614], [8.213, 7.179, 17.663], [1.609, 0.195, 12.237], [4.08, 6.569, 12.526], [6.184, 0.676, 17.236], [1.732, 1.212, 15.035], [4.033, 1.809, 17.535], [4.127, 6.301, 17.155], [7.839, 4.954, 19.112], [7.342, 8.735, 15.699], [1.188, 10.463, 18.294], [2.396, 2.712, 11.571], [1.646, 7.534, 13.884], [5.119, 8.686, 20.101], [2.809, 1.03, 15.859], [4.143, 4.524, 13.334]]}, "run_times": ["melt and quench of 2 cells with the learned potential PET-MAD, 64 runs (167 atoms): 2,367 to 5,486 s each on 4 vCPUs (AMD EPYC, Intel Xeon).", "r²SCAN relaxation, 128 runs (167 atoms): 151 to 1,305 s each on 16 vCPUs (AMD EPYC, Intel Xeon).", "HSE06 single point, 4 runs (167 atoms): 779 to 1,494 s each on 16 vCPUs (AMD EPYC, Intel Xeon)."]}